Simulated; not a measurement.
{"formula": "Sr2PdAuAs2", "space_group": "P-6m2", "property": "phonon-limited electrical resistivity", "method": {"name": "Harmonic phonons and their coupling to the electrons by linear response in PBEsol, with spin–orbit coupling, and then the Boltzmann equation, whose result our own script scales to the converged plasma energy", "program": "dft", "known_error": "In our tests on 16 heavy metals it gave 0.6 to 1.3 times the measured resistivities, and typically 0.85 times."}, "notes": ["The mesh of phonons stands for a supercell 13 Å wide. The electrons' smearing of 0.4 eV, with which the phonons were calculated, can hide a weak charge-density wave. For the sums over the Fermi surface, the phonons and their coupling were interpolated onto a much denser mesh.", "The resistivity that is given without an axis is the inverse of the conductivity's mean over directions, the mean free path is a mean too, and the plasma energy a root mean square.", "In our tests on 19 superconductors, which were without spin–orbit coupling, λ in PBEsol missed the value inferred from experiment by a factor of 1.4 on average.", "It's in PBEsol since we don't run r²SCAN's linear response with spin–orbit coupling."], "caution": "Some of these results are doubtful; see the notes after them.", "structure": {"cell": {"a": 4.375, "c": 8.783}, "sites": [["Sr", "2g", 0, 0, 0.2415], ["Pd", "1c", "1/3", "2/3", 0], ["Au", "1f", "2/3", "1/3", 0.5], ["As", "1d", "1/3", "2/3", 0.5], ["As", "1e", "2/3", "1/3", 0]], "relaxed_in": "r²SCAN", "starting_structure": "a calculated one from the Open Quantum Materials Database"}, "values": {"resistivity_300K_microohm_cm": 20, "resistivity_by_axis_300K_microohm_cm": {"a": 13, "c": 1500}, "resistivity_rise_300K_percent_per_K": 0.35, "resistivity_77K_microohm_cm": 3.7, "resistivity_of_8nm_wire_along_best_of_three_axes_300K_microohm_cm": 25, "current_weighted_mean_free_path_300K_nm": 14, "drude_lifetime_300K_fs": 19, "electronic_thermal_conductivity_by_wiedemann_franz_300K_W_per_m_K": 37, "plasma_energy_eV": 3.6, "plasma_energy_by_axis_eV": {"a": 4.4, "c": 0.34}, "root_mean_square_fermi_speed_1e6_m_per_s": 0.72, "states_of_both_spins_at_fermi_level_per_eV_per_atom": 0.22, "electron_phonon_coupling_lambda": 0.23, "transport_electron_phonon_coupling": 0.23, "phonon_energy_below_which_half_of_the_transport_coupling_lies_meV": 12, "phonon_energy_below_which_half_of_the_resistivity_at_77K_lies_meV": 10}, "ground_state": {"method": "r²SCAN", "program": "dft", "energy_above_hull_meV_per_atom": 0, "magnetic_order": "none"}, "notes_on_the_results": {"notes": ["The values aren't for the structure given, but for the one to which it relaxes again in PBEsol without spin–orbit coupling, where its volume is 2.7% smaller.", "In μΩ cm, the resistivity is 1207 times the transport coupling, λ_tr, over the square of the plasma energy in eV, times 0.97 for how fully 300 K excites the phonons, and times 0.96 for the rest: the current favours the states that scatter least, and the bands change within kT of the Fermi level. The rise with temperature and the value at 77 K are by Ziman's formula, which at 77 K lay 10 to 80% above the full Boltzmann equation in our tests.", "The wire is a square one along a, the best of three directions at right angles, whose walls scatter every electron diffusely. Wires in other directions may differ: in our two tests on cubic metals, they gave up to 7% more in NiAl, and about twice as much in ReO₃.", "The mean free path isn't scaled to the converged plasma energy, and its convergence with the mesh for the Fermi surface wasn't checked. With an eighth of the points on the mesh for the Fermi surface, the resistivity comes out within 1%, and the wire's differs by under 1%. The full mesh's density of states is within 3% of the converged one. The phonons' own mesh wasn't refined. At q = (0.5, 0, 0) and q = (0.5, 0, 0.5) in the reciprocal axes of the cell that is given, where a distortion would double the primitive cell, the phonons are merely interpolated, so an instability there could be missed."]}, "run_times": {"this_property": ["PBEsol single point, 2 runs (6 atoms): 8 s (81 k-points) and 20 s (864 k-points) on 4 vCPUs (Intel Xeon).", "PBEsol relaxation (6 atoms, 405 k-points, 5 steps): 22 s on 4 vCPUs (Intel Xeon).", "PBEsol+SOC DFPT electron–phonon coupling with its ground state, Boltzmann resistivity and Eliashberg equations (6 atoms, 486 k-points, 18-point q-mesh, 9,216-point fine k- and q-mesh): 26 min on 60 vCPUs (Intel Xeon).", "Together these used 26 vCPU-hours."]}}